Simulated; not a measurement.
{"formula": "Mg2VO4", "space_group": "I4_1/amd", "property": "a calculation that gave no result", "of": {"calculation": "a search for hops corrected by DFT", "settings": {"ion": "O", "by": "interstitial", "directions": 3}}, "method": {"name": "a search for hops corrected by DFT, for the crystal as relaxed in r²SCAN+U (U = 1 eV on V)", "program": "UPET 0.3.1, and the DFT code"}, "notes": ["Those differ slightly, which adds to the error of any difference between the runs, and can by itself fail a check.", "The remaining notes are on the crystal's structure and ground state.", "A real form can lie above another if it is made at high pressure or temperature. DFT can also misrank two forms, as r²SCAN puts rutile above anatase, and hcp Co above bcc.", "r²SCAN+U can choose the wrong magnetic order, or give one to a crystal that really has none.", "A U can give moments to a compound with one d electron that really has none, as it does the metal SrVO₃, and VO₂, whose ions really pair."], "caution": "The crystal's structure or ground state is in some doubt; see the notes after the results.", "structure": {"origin_choice": 2, "cell": {"a": 5.84, "c": 8.467}, "sites": [["Mg", "8c", 0, 0, 0], ["V", "4b", 0, 0.25, 0.375], ["O", "16h", 0, 0.0018, 0.2454]], "relaxed_in": "r²SCAN+U (U = 1 eV on V)", "starting_structure": "a calculated one from the Materials Project"}, "ground_state": {"method": "r²SCAN+U", "program": "dft", "energy_above_hull_meV_per_atom": 43, "magnetic_order": "ferromagnetic", "kind_of_order_is_decided_in_this_method": false}, "notes_on_the_results": {"notes": ["No barrier is given for interstitial O in all three directions, since one candidate hop's saddle wasn't reached or wasn't sought, and the learned potential's rough energy halfway along it leaves open that this hop gives a lower path. The search ran in the learned potential PET-OMat, in a supercell of 56 atoms that repeats every 8.3 Å, with the crystal's lattice held. The interstitial is made by adding O²⁻, against a uniform background charge. As the potential relaxes it, without DFT, the interstitial can rest in several forms. Form A is a pair of O atoms 2.21 Å apart that share one O site. Form B, which is 1.05 eV higher, is at (0.29, 0.11, 0.00), with 1 V at 1.94 Å, 1 Mg at 2.00 Å and 1 O at 1.50 Å. Form C, which is 1.08 eV higher, is a pair of O atoms 1.50 Å apart that share one O site. Form D, which is 0.75 eV higher, is at (0.50, 0.00, 0.00), with 2 V at 1.63 to 1.83 Å and 6 O at 2.20 to 2.35 Å. Energies are counted from the interstitial's lowest form, and the potential's values, with the same correction for the cell's size, are in brackets. Those values, all of the potential's other figures below and the lengths of the hops come from structures that the potential relaxed and DFT didn't. The interstitial's hop calculated in r²SCAN+U is one from form A to form A, in which 3 atoms move together, by 1.25, 1.16 and 0.79 Å, with its saddle at 0.26 eV (0.37). The potential's own energies, on structures that it relaxed and DFT didn't, give 0.37 eV. Taken as they stand, DFT's give a path in all three directions at 0.26 eV, which includes +0.07 eV for the cell's size, from structures that the potential relaxed and DFT didn't. That figure fails a check, so it may be far off, and doesn't count as a value. The path also needs 1 other kind of hop, with a lower saddle, which only the potential calculated. In the supercell the potential has 0.28 eV for the saddle that limits its own easiest path, and on the same structures, with no atom moved, a second potential, MACE-MPA-0, has 0.27 eV.", "The remaining notes are on the crystal's structure and ground state.", "Another structure of this formula, one built by analogy in space group Imma, lies 29 meV per atom below the crystal.", "The magnetic order is undecided, since the lowest states are too close to rank with confidence.", "The gap depends on the order: in r²SCAN+U and on the same k-points, another state, with opposed spins and no net moment, has a gap that is 0.11 eV wider."]}, "run_times": {"this_calculation": ["The learned potential PET-OMat, relaxations and nudged elastic bands for an interstitial's hops, then single points of the smaller cell in MACE-MPA-0 (57 atoms, at least 5 paths, minima and saddles relaxed again with 225 atoms): 8.7 min on 16 vCPUs (AMD EPYC).", "The learned potential PET-OMat, finite-difference Hessian to precondition DFT's steps, 2 runs (57 atoms): 39 to 53 s each on 4 vCPUs.", "r²SCAN+U single point, 14 runs (57 atoms, 8 k-points, spin-polarised, charged cell): 34 s to 2.3 min each on 16 vCPUs (AMD EPYC), summing to 14 min.", "r²SCAN+U single point (57 atoms, 8 k-points, spin-polarised, charged cell): 7.2 min on 16 vCPUs (AMD EPYC).", "Together these used 8.2 vCPU-hours."]}}